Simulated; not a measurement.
{"formula": "Si3N4", "space_group": "P6_3/m", "property": "point defect", "of": {"defect": "Gd on Si's site"}, "method": {"name": "HSE06 supercell at one k-point, with the atoms relaxed from where r²SCAN left them after a search in PBEsol, and corrected for its size, with r²SCAN's changes of energy in a larger supercell of 168 atoms, with the 4f electrons of Gd held in the core, as many as Gd³⁺ has", "program": "VASP 6.6.1, with our DFT code for the band gap and the permittivities, and pydefect 0.10.1 for the correction", "known_error": "This sort of defect wasn't checked systematically, but donors' levels deeper than 0.1 eV were 0.3 eV from measured ones on average, and anion vacancies' 0.5 eV; any level at which the 4f shell of Gd gains or loses an electron is missing, and so is any charge that needs one; those tests had no larger supercell and no relaxation in the hybrid. This method failed a later check on impurities of many sorts, though it would have passed without the cases in Ge. It missed 11 of 52 measured levels, and we allowed at most a fifth. With each missed one put at a band edge, it was off by 17% of the gap on average, and a guess of mid-gap by 24%. That leaves out 54 more, which it hadn't settled or hadn't been run for. Of the 33 in hosts other than Ge it missed 2, and was off by 9%, against that guess's 24%."}, "notes": ["The 4f electrons of Gd are held in the core, so any band edge, level or trapping that they would bring is left out.", "The remaining notes are on the crystal's structure and ground state.", "The gap in r²SCAN is typically 20 to 30% too narrow, by our tests."], "caution": "Some of these results are doubtful; see the notes after them.", "structure": {"cell": {"a": 7.606, "c": 2.906}, "sites": [["Si", "6h", 0.1755, 0.4061, 0.25], ["N", "2c", "1/3", "2/3", 0.25], ["N", "6h", 0.3303, 0.2991, 0.25]], "relaxed_in": "r²SCAN", "starting_structure": "a measured one from the Crystallography Open Database"}, "values": {"host_band_gap_eV": 5.77, "stable_charges": null, "transition_levels": [{"charges": "+1/0", "above_valence_band_eV": null, "below_conduction_band_eV": null}, {"charges": "0/-1", "above_valence_band_eV": 0.9, "below_conduction_band_eV": 4.87}], "capture_of_a_carrier": {"charge_before": 0, "captures": "electron", "zero_phonon_line_eV": 4.87, "relaxation_energy_eV": 1.8, "mean_phonon_energy_meV": null, "huang_rhys_factor": null, "classical_barrier_to_nonradiative_capture_eV": null, "emission_peak_if_radiative_eV": 3.07, "emission_width_at_300_K_eV": 0.89}}, "ground_state": {"method": "r²SCAN", "program": "our DFT code", "energy_above_hull_meV_per_atom": 0, "magnetic_order": "none"}, "notes_on_the_results": {"notes": ["Charges from +3 to −1 were calculated, in a supercell of 84 atoms whose images lie 9.6 Å apart. There, at one mean-value k-point, away from Γ, VASP relaxed 33 defect structures with PBEsol, and then, with r²SCAN, the best at each charge that the defect held. A relaxation stops, often at its first step in the second functional, once it is predicted to gain under 4 meV more in the first or 8 meV in the second, and that gain is counted. One that runs out of steps may have up to 50 meV left. The size correction (after Kumagai and Oba) uses a static permittivity of 7.7.", "VASP then relaxed the perfect cell and five of the defect's structures in HSE06, on the same lattice. The perfect cell's atoms hardly moved. The valence-band top is the perfect cell's highest level, moved by r²SCAN's step from its k-point to the true top, and the gap of 5.8 eV is HSE06's by our DFT code.", "The study in r²SCAN has these doubts. At a charge of +2 the last hole lies on the host, is repelled by the defect, and is bound by less than the valence-band top moves from r²SCAN to HSE06, so that charge isn't counted. At a charge of +1, but for the move of the valence-band top to HSE06's, holes are bound hardly more deeply than in the perfect crystal, if at all, and may lie on the host. So that charge isn't counted. Whether a charge more positive than 0 is stable isn't known, since that turns on an energy that this method can't give. The hybrid started only from its structures, so a level beside a charge of +1 isn't settled here either.", "With r²SCAN, VASP also relaxed the states that are stable or nearly so in a larger supercell, of 168 atoms whose images lie 13.2 Å apart, and corrected them likewise. That changed their energies by +0.11 eV at +1, +0.05 eV at 0 and −0.09 eV at −1. HSE06 wasn't run in that cell, and its energies at those charges are given the same changes. A still larger cell might move a level by up to as much again, either way.", "Not every state passed its checks in the larger supercell: at a charge of +2, a carrier that was held in the first cell didn't stay localised there. So that cell gives no settled energy at a charge of +2. Any figure for that charge is only rough, and takes its change from the nearest states that passed, as +0.11 eV at +2.", "As the Fermi level rises through the gap, the defect's charge seems to go from +1 to 0, then −1. (+1/0) isn't settled, and came out 0.39 eV above the valence-band top and 5.37 eV below the conduction-band bottom. (0/−1) lies 0.90 eV above the valence-band top and 4.87 eV below the conduction-band bottom.", "At a charge of −1, it has 4 N at 2.12 Å, where Si had 4 N at 1.73 Å. At a charge of 0, with one unpaired electron and 75% of the atoms' spin on one N, it has 4 N at 2.19 to 2.44 Å, where Si had 4 N at 1.73 Å (of which 1 N is now 3.94 Å away), and lies 2.1 Å off the site. At a charge of +1, with two unpaired electrons and 70% of the atoms' spin on one N, it has 4 N at 2.21 to 2.43 Å, where Si had 4 N at 1.73 Å (of which 1 N is now 4.10 Å away), and lies 2.1 Å off the site.", "The defect's own relaxation in HSE06 gained 0.04 eV at +3, 0.12 eV at +2, 0.03 eV at +1, 0.01 eV at 0 and 0.02 eV at −1.", "At a charge of 0 the defect can capture an electron from the conduction-band bottom, which frees 4.87 eV. The atoms then rearrange, by 26.0 amu^½ Å in mass-weighted distance, and give 1.80 eV to phonons, so the emission peaks at 3.07 eV. Of that relaxation, 0.34 eV is the correction for the cell's size, mostly for the ions' polarisation beyond it. The motion and its forces are only those within the cell. An atom moves by 1.5 Å or more, so that distance is too long if a like site lies nearer. By the forces that set off that motion, the phonons' mean energy is 68 meV, and so the Huang–Rhys factor is 26. That makes the band 0.83 eV wide at half its height in the cold, and 0.89 eV at 300 K. The two states' parabolas cross 1.3 eV up, which is the classical barrier to capture without light. Any error in HSE06's gap passes into these energies. One pair of parabolas doesn't describe so long a move, so the phonons' energy, the Huang–Rhys factor and the barrier can't be trusted. This isn't the light of a transition within Gd's own d or f shells, which wasn't calculated. In our one test, HSE06 put the emission of C in GaN 0.6 eV too low.", "Each charge's spin was chosen at a k-point that splits degenerate levels, and in PBEsol unless another came close there, so a higher one may be the true one. At a charge of 0 and +1 it has moved so far that it is really an interstitial beside a vacancy. Only the nearest neighbours are listed, so longer bonds may be left out.", "HSE06 often makes so wide a gap too narrow, by a few tenths of an eV or, in the widest, by over 2 eV, so levels may lie further from one edge or both than is given, and one just inside the true gap may be missed."]}, "run_times": {"this_property": ["Our DFT code, r²SCAN single point (14 atoms, 72 k-points): 5 s on 4 vCPUs (AMD EPYC).", "Our DFT code, HSE06 single point with band energies (14 atoms, 63 k-points, bands at 6 k-points): 34 s on 16 vCPUs (AMD EPYC).", "Our DFT code, r²SCAN single point with band energies (14 atoms, 160 k-points, bands at 4 k-points): 6 s on 4 vCPUs (AMD EPYC).", "Our DFT code, r²SCAN DFPT Γ-point phonons, permittivity and Born charges with their ground state (14 atoms, 72 k-points, further k-points of its own for the field's response): 18 s on 16 vCPUs (AMD EPYC).", "pydefect, finite-size charge corrections, 42 runs: 2 to 3 s each on 4 vCPUs, summing to 88 s.", "Its runs, timed or not, include those on the perfect crystal, and the semilocal search for the defect's structures."]}}